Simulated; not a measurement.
{"formula": "CdCl2", "space_group": "P-3m1", "property": "Bader charges", "method": {"name": "r²SCAN+rVV10, with Bader's analysis of the density", "program": "our DFT code", "known_error": "In our tests on over 100 crystals, our DFT code's and VASP's mean charges of an element differed by 0.01 e in the median, and by about 0.3 e at most, in perchlorates, where our DFT code's match a calculation with all the electrons."}, "notes": ["A Bader charge is not an oxidation state: in a salt it's usually smaller, and in an alloy it also counts how the atoms share the space.", "Our own script averages the atoms' charges, and gives any maximum of the density on a bond between two like atoms of a non-metal or metalloid to those atoms.", "The remaining notes are on the crystal's structure and ground state.", "The gap of a halide in r²SCAN+rVV10 is typically 25 to 35% too narrow, by our tests."], "structure": {"cell": {"a": 3.829, "c": 5.827}, "sites": [["Cd", "1a", 0, 0, 0], ["Cl", "2d", "1/3", "2/3", 0.2469]], "relaxed_in": "r²SCAN+rVV10", "starting_structure": "a calculated one from the Materials Project"}, "values": {"mean_charges_e": {"Cd": 1.21, "Cl": -0.61}, "mean_basin_volumes_Å3": {"Cd": 15.8, "Cl": 29.0}}, "ground_state": {"method": "r²SCAN+rVV10", "program": "our DFT code", "energy_above_hull_meV_per_atom": 0, "magnetic_order": "none"}, "notes_on_the_results": {"notes": ["The remaining notes are on the crystal's structure and ground state.", "The crystal's relaxation began in space group C2/m with 3 atoms in the primitive cell, and ended within 0.03 Å of the higher symmetry of space group P-3m1."]}, "run_times": {"this_property": ["Our DFT code, r²SCAN+rVV10 single point with Bader charges (3 atoms, 576 k-points): 11 s on 4 vCPUs (Intel Xeon)."]}}